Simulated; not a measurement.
{"property": "capture of carriers at a defect's level", "host": "germanium", "formula": "Ge", "space_group": "Fd-3m", "defect": "C on a site of Ge next to C on a site of Ge", "symbol": "C_Ge–C_Ge", "level": "(-1/-2)", "series": ["Capture at the levels of C_Ge–C_Ge in germanium", "Capture at the (-1/-2) level of C_Ge in germanium, alone and with a neighbouring defect"], "method": "Every value is calculated by DFT, and not measured, in our plane-wave PAW DFT code. Each is under its method's name: the screened hybrid HSE06; DD-r²SCAN, which is r²SCAN with a share of 1/ε∞ = 0.065 of unscreened exact exchange; the middle-range hybrid HISS; or plain r²SCAN, whose gap is too narrow. The cell has 216 sites, on the measured lattice (at 298 K, doi:10.1107/S0021889875010965), with a shifted 2×2×2 k-mesh and smooth cutoffs centred on 390 eV (HSE06, DD-r²SCAN, HISS and r²SCAN). The defect's runs and the band edges take large frozen cores for Ge. Each charge's start came from a search of many sites, shapes and spins in r²SCAN and HSE06, on an earlier build. HSE06 relaxed those starts. To find two states that a downhill path joins, one charge's structure is then given the other charge and relaxed. Each method relaxed both states at those spins, and followed each along the line through the minima, with closed shells kept unpolarised. Lower electronic states were searched for at both minima's structures, and not at the other points. The points take a looser SCF tolerance than the default, which moved a test's energy by under 0.2 meV. Where the carrier leaves its orbital on the defect, the difference of the two curves is extended as a straight line. Levels have Kumagai and Oba's correction (Phys. Rev. B 89, 195205), and count from that method's own band edges. Cross-sections follow Alkauskas, Yan and Van de Walle (Phys. Rev. B 90, 075202), on each method's anharmonic curves. All take HSE06's electron–phonon coupling with the bands within 26 meV of the edge, uncorrected for the cell's charge, and a point charge's Sommerfeld factor at HSE06's harmonic mean mass. That analysis is by our own code. There is no spin–orbit coupling, dispersion term, vibrational entropy or narrowing of the gap by vibrations.", "lab_check": {"result": "This kind missed most of the marks that were set before it was compared with measurements. Only its levels passed. The figures are HSE06's, mostly for Si, Ge and GaN, and no gate oxide or silicon nitride was checked.", "levels": "Passed in HSE06 and DD-r²SCAN, and missed in the other two. 55 of 57 were found, and missed by 0.13 eV on average (10% of the gap), and by up to 0.67. DD-r²SCAN's missed by 0.13, HISS's by 0.18 and r²SCAN's by 0.28. Differences within a host missed by 0.14 eV, which is 90% of their mean size, though those over 0.2 eV had the right sign in 93% of pairs. The only three in oxides (Ga₂O₃ and ZnO) were all about 0.4 eV too shallow (34 to 71% of their depth). HSE06's gaps of GaN and AlN are 8% too narrow, and the other hybrids' 5 to 16% too wide. Oxides' gaps may be further off.", "relaxation_energies": "Missed. 20 were too large by 0.17 eV on average (53% of the measured mean), as an offset and not a factor, and the other hybrids' were larger still. In GaN about 0.07 eV of that comes from how the measured ones are defined. Changes within a host were good to 28%, and those over 0.1 eV had the right sign in 96% of pairs. Ten phonon energies were 37% too low, largely as they leave out the ions beyond the cell.", "light": "Missed. All 16 energies were too low, by 0.45 eV on average (17%; DD-r²SCAN's missed by 12% and HISS's by 11%) and by up to 1.3 in ZnO, though changes over 0.2 eV within a host all had the right sign. Ten widths in GaN were within 11% on average, but their order was unreliable.", "cross_sections": "Missed badly. 30 of 44 got a value. The 16 that release under three times their relaxation energy were off by a median factor of 10, and by up to 10⁵. The other 14 were off by a median factor of about 6,000, and by up to 10¹⁰ or more, nearly all too low, as were all 7 at attractive centres.", "barriers": "Missed. The cross-sections' own had a value for only 11, which missed by 0.02 eV on average, or as much as their size. Of the 16 classical barriers on the curves, 8 were under 0.1 eV, and the rest were 0.12 to 2.3 eV. So a high barrier or a small cross-section here doesn't show that the real capture is slow."}, "known_error": "A random sample, of 69 levels of 25 defects, was repeated in HSE06 in a cell about twice as large, at one k-point. In gaps over 2 eV the levels moved by 0.3% of the gap on average, the relaxation energies by 1.5% of their mean and the barriers by 5% of theirs. In narrower gaps those were 1.3%, 7% and 27%, the last mostly in a few cases. Cross-sections typically moved under twofold, but at worst by over 10⁵ (in Ge). By the later, fuller set of those repeats, about one in nine distances between the minima, and one in seven Huang–Rhys factors, moved by 10% or more. Searching 26 crossings in all coordinates changed their barriers by about 20% of their mean, and lowered 5 by over 0.1 eV. In a small cell, VASP's HSE06 repeated 172 sums of the two relaxation energies to 0.3% of their mean in the wider gaps, and to 0.5% in the narrower. In one more it ended in another electronic state, and was 55% higher. A barrier that rests on an extended curve is rough. Searching 61 defects again, with three times the random moves, found a lower state at 7 of their 183 stable charges (4%).", "definitions": "Q is the mass-weighted distance along the straight line from the higher charge's minimum (x = 0) to the lower's (x = 1). A charge's relaxation energy is its energy at the other's structure above its own minimum. Its phonon energy is from the cell's curvature along Q about that minimum, and its Huang–Rhys factor counts the phonons in its relaxation. A barrier on the curves is the least classical energy at which the two states meet, with the carrier at its band's edge. Tunnelling or a crossing off the line can make a real activation energy far lower, and a repulsive centre's field adds to it. Marcus's is (released − λ)²/4λ, for the mean relaxation energy λ, where the two are within twofold. A capture is inverted if it releases more than the final charge's relaxation energy. Light's energies are vertical ones, between the level and that band's edge. They're given where they lie in the gap and both charges keep the carrier on the defect, and don't show that it glows. A width is at half height, for a Gaussian. It takes one vibration along the line for all those in the cell, and so is narrower than they would give wherever soft and stiff ones both take part. A cross-section is for direct capture by many phonons alone, into one final structure, and is the coefficient over √(3kT/m), with the density-of-states mass. It leaves out capture through excited or hydrogen-like states, other vibrations, Auger capture and light, so a real one can be far larger. The carrier is taken to be in its band, though many oxides trap holes by themselves. A host's atom between the sites, with an empty site beside it, has sometimes just swung aside by about 1 Å, with its bonds whole. A small v is a vacancy.", "notes_with_values_in_HSE06_unless_they_name_another_method": ["Some of these results are doubtful; see the notes after them."], "band_gap_eV": {"HSE06": 0.79, "DD-r²SCAN": 0.7, "HISS": 1.06, "r²SCAN": 0.45}, "level_above_valence_band_eV": {"HSE06": 0.64, "DD-r²SCAN": 0.63, "HISS": 0.89, "r²SCAN": 0.47}, "distance_between_the_minima_u½Å": {"HSE06": 1.5, "DD-r²SCAN": 1.44, "HISS": 1.58, "r²SCAN": 1.29}, "longest_move_of_an_atom_Å": {"HSE06": 0.17, "DD-r²SCAN": 0.16, "HISS": 0.15, "r²SCAN": 0.15}, "states": [{"charge": -1, "net_spin_μB": 1, "structure_in_HSE06": "One C lies 0.55 Å from a 4-fold site of Ge, with 3 Ge at 1.99 Å. One C lies 0.39 Å from a 4-fold site of Ge, with 3 Ge at 1.96 Å. Those two atoms are 3.40 Å apart.", "relaxation_energy_eV": {"HSE06": 0.12, "DD-r²SCAN": 0.11, "HISS": 0.17, "r²SCAN": 0.08}, "phonon_energy_meV": {"HSE06": 21, "DD-r²SCAN": 21, "HISS": 23, "r²SCAN": 21}, "Huang_Rhys_factor": {"HSE06": 5.7, "DD-r²SCAN": 5.2, "HISS": 7.2, "r²SCAN": 3.9}}, {"charge": -2, "net_spin_μB": 0, "structure_in_HSE06": "One C lies 0.56 Å from a 4-fold site of Ge, with 3 Ge at 1.93 Å. One C lies 0.56 Å from a 4-fold site of Ge, with 3 Ge at 1.93 Å. Those two atoms are 3.57 Å apart.", "relaxation_energy_eV": {"HSE06": 0.13, "DD-r²SCAN": 0.12, "HISS": 0.18, "r²SCAN": 0.09}, "phonon_energy_meV": {"HSE06": 23, "DD-r²SCAN": 23, "HISS": 25, "r²SCAN": 22}, "Huang_Rhys_factor": {"HSE06": 5.9, "DD-r²SCAN": 5.4, "HISS": 7.1, "r²SCAN": 4.1}}], "electron_capture": {"reaction": "C_Ge–C_Ge(-1) + e⁻ → C_Ge–C_Ge(-2)", "centre": "repulsive", "energy_released_eV": {"HSE06": 0.15, "DD-r²SCAN": 0.08, "HISS": 0.18, "r²SCAN": -0.03}, "barrier_on_the_curves_eV": {"HSE06": 0.0, "DD-r²SCAN": 0.0, "HISS": 0.0, "r²SCAN": 0.04}, "Marcus's_barrier_eV": {"HSE06": 0.0, "DD-r²SCAN": 0.0, "HISS": 0.0, "r²SCAN": 0.04}, "absorbed_light_that_frees_the_carrier_eV": {"HSE06": 0.27, "DD-r²SCAN": 0.19, "HISS": 0.34, "r²SCAN": 0.05}, "direct_multiphonon_cross_section_at_300_K_cm²": {"HSE06": 1.3e-15, "DD-r²SCAN": 6.9e-16, "HISS": 1.2e-15}, "its_range_among_the_hybrids_in_decades": 0.3, "in_HSE06": {"coupling_eV_per_u½Å": 0.019, "coupling_taken_at": "C_Ge–C_Ge(-2)", "Sommerfeld_factor_at_300_K": 0.17, "coefficient_at_300_K_cm³_per_s": 3.3e-08, "cross_section_cm²": {"150 K": 1.2e-15, "450 K": 1.2e-15}, "its_activation_energy_near_300_K_eV": 0.0}}, "hole_capture": {"reaction": "C_Ge–C_Ge(-2) + h⁺ → C_Ge–C_Ge(-1)", "centre": "attractive", "energy_released_eV": {"HSE06": 0.64, "DD-r²SCAN": 0.63, "HISS": 0.89, "r²SCAN": 0.47}, "barrier_rests_on_an_extended_curve_in": "HSE06, DD-r²SCAN, HISS and r²SCAN", "barrier_on_the_curves_eV": {"HSE06": 0.73, "DD-r²SCAN": 0.84, "HISS": 1.02, "r²SCAN": 0.78}, "Marcus's_barrier_eV": {"HSE06": 0.52, "DD-r²SCAN": 0.56, "HISS": 0.75, "r²SCAN": 0.44}, "emitted_light_eV": {"HSE06": 0.52, "DD-r²SCAN": 0.51, "HISS": 0.72, "r²SCAN": 0.39}, "its_width_at_0_K_eV": {"HSE06": 0.11, "DD-r²SCAN": 0.11, "HISS": 0.14, "r²SCAN": 0.08}, "absorbed_light_that_frees_the_carrier_eV": {"HSE06": 0.78}, "doubts_on_the_cross_section": "In HSE06 the capture releases over three times its relaxation energy, where one vibration gives far too little, and other routes usually take over. An attractive centre often captures much faster through its hydrogen-like states.", "direct_multiphonon_cross_section_at_300_K_cm²": {"HSE06": 9e-21, "DD-r²SCAN": 2.4e-21, "HISS": 4.6e-23, "r²SCAN": 2.3e-20}, "its_range_among_the_hybrids_in_decades": 2.3, "in_HSE06": {"coupling_eV_per_u½Å": 0.019, "coupling_taken_at": "C_Ge–C_Ge(-1)", "Sommerfeld_factor_at_300_K": 5.9, "coefficient_at_300_K_cm³_per_s": 1.7e-13, "cross_section_cm²": {"150 K": 9.7e-23, "450 K": 2.1e-19}, "its_activation_energy_near_300_K_eV": 0.2}}, "agreement_between_methods": {"the_level_lies": {"in the gap's upper half": "HSE06, DD-r²SCAN and HISS", "outside the gap": "r²SCAN"}, "the_lower_barrier_on_the_curves_is": {"the electron's": "HSE06, DD-r²SCAN, HISS and r²SCAN"}, "the_electron's_capture_is": {"inverted": "HSE06", "not inverted": "DD-r²SCAN, HISS and r²SCAN"}, "the_hole's_capture_is": {"inverted": "HSE06, DD-r²SCAN, HISS and r²SCAN"}, "range_of_λ_among_the_hybrids_as_percent_of_its_mean": 40}, "atoms_in_HSE06": {"orbital_that_takes_the_carrier": "By Löwdin's projections at x = 0.5 and one k-point, which can make like atoms differ, it has 45% on C1 (mostly p) and 8% on C2 (mostly p), and 9% on the half of the atoms that is furthest from the defect.", "bonds_and_near_distances_that_change_most_Å_from_-1_to_-2": ["Ge5–C1 1.986 → 1.931", "Ge4–C1 1.986 → 1.931", "Ge6–C1 1.986 → 1.931", "Ge2–C2 1.956 → 1.931", "Ge3–C2 1.956 → 1.931", "Ge1–C2 1.956 → 1.932"], "columns": "atom | place at x = 0, in Å from the defect's middle | move to x = 1, in Å | moments at x = 0 and 1, in μB", "nearest_atoms": ["C1 | -0.98 -0.98 0.98 | -0.01 -0.01 0.01 | 0.52 0.00", "C2 | 0.98 0.98 -0.98 | 0.10 0.10 -0.10 | 0.11 0.00", "Ge1 | -0.34 2.00 -2.00 | 0.02 0.01 -0.01 | 0.01 0.00", "Ge2 | 2.00 2.00 0.34 | 0.01 0.01 -0.01 | 0.01 0.00", "Ge3 | 2.00 -0.34 -2.00 | 0.01 0.02 -0.01 | 0.01 0.00", "Ge4 | 0.47 -1.94 1.94 | -0.05 0.02 -0.02 | 0.03 0.00", "Ge5 | -1.94 0.47 1.94 | 0.02 -0.05 -0.02 | 0.03 0.00", "Ge6 | -1.94 -1.94 -0.47 | 0.02 0.02 0.05 | 0.03 0.00"]}, "curves_in_HSE06": {"columns": "x | Q in u½Å | the cell's energy in eV above its own minimum, of C_Ge–C_Ge(-1) | of C_Ge–C_Ge(-2). Brackets mark a point that the curve leaves out, as one charge's electrons are changing their state there or before it, and a dash one that wasn't obtained.", "points": ["-4.75 | -7.13 | 2.556 | –", "-3.43 | -5.14 | 1.387 | (2.005)", "-2.22 | -3.33 | 0.595 | (1.183)", "-1.06 | -1.60 | 0.139 | 0.535", "0.00 | 0.00 | 0.000 | 0.134", "0.25 | 0.38 | 0.007 | 0.076", "0.50 | 0.75 | 0.030 | 0.034", "0.75 | 1.13 | 0.068 | 0.009", "1.00 | 1.50 | 0.121 | 0.000", "2.01 | 3.01 | (0.348) | 0.149", "3.01 | 4.51 | – | 0.617", "3.97 | 5.96 | – | 1.422", "4.94 | 7.41 | – | 2.629"]}, "host_crystal": {"primitive_cell_Å": ["0.0000 2.8289 -2.8289", "-2.8285 -2.8288 0.0000", "0.0000 2.8289 2.8289"], "supercell_matrix": [[3, 6, 3], [3, 0, 3], [3, 0, -3]], "nearest_image_Å": 17, "means_over_directions_in_HSE06": {"optical_permittivity": 15.36, "static_permittivity": 15.4}, "masses_of_one_band_and_valley_in_HSE06": {"electron": {"density_of_states": 0.21, "harmonic_mean": 0.12}, "hole": {"density_of_states": 0.39, "harmonic_mean": 0.077}}}, "notes_on_the_results": {"notes_with_values_in_HSE06_unless_they_name_another_method": ["In the search for starts C_Ge–C_Ge(-2) had another spin within 0.1 eV, so its spin is undecided.", "In the search for starts this pair at -1 and -2 lay above its separated parts at every Fermi level, so there it isn't bound, and would last only while they can't move.", "In r²SCAN the level lies outside the gap, so one of the two charges would give up its carrier to a band."]}, "run_times": ["HSE06 relaxation and search for lower electronic states in our DFT code, 3 runs (216 atoms): 40 to 130 s each on one H100.", "HSE06 in our DFT code: both charges' relaxations, the points of both curves, and the searches for lower electronic states (216 atoms): 419 s on one H100.", "HSE06 relaxation of the perfect supercell, and band edges in the primitive cell, in our DFT code (216 atoms): 19 s on one H200.", "HSE06 electron–phonon couplings with the band edges in our DFT code (216 atoms): 356 s on one H100.", "DD-r²SCAN in our DFT code: both charges' relaxations, the points of both curves, and the searches for lower electronic states (216 atoms): 539 s on one H100.", "DD-r²SCAN relaxation of the perfect supercell, and band edges in the primitive cell, in our DFT code (216 atoms): 21 s on one H200.", "HISS in our DFT code: both charges' relaxations, the points of both curves, and the searches for lower electronic states (216 atoms): 461 s on one H100.", "HISS relaxation of the perfect supercell, and band edges in the primitive cell, in our DFT code (216 atoms): 32 s on one H200.", "r²SCAN in our DFT code: both charges' relaxations, the points of both curves, and the searches for lower electronic states (216 atoms): 3,983 s on 32 vCPUs (AMD EPYC 9755).", "r²SCAN relaxation of the perfect supercell, and band edges in the primitive cell, in our DFT code (216 atoms): 46 s on 32 vCPUs (AMD EPYC)."]}